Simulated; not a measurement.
{"formula": "KHgSbS3", "space_group": "C2/c", "property": "surface energy and band edges", "of": {"face": "(0 0 1)", "termination": "K, with Sb at 0.24 Å beneath it as cut"}, "method": {"name": "r²SCAN+rVV10 on a slab, with HSE06 for the band edges that are marked so", "program": "dft", "known_error": "In our tests on ten faces, ionisation energies were on average 0.4 eV off in HSE06 and 0.8 in r²SCAN, and up to 1.1 and 1.7 too low (MgO), and seven faces' affinities 0.3 and 0.4 eV off on average, and up to 0.9 and 1.2; the surface energy is untested."}, "notes": ["The cut breaks 5.2 K–S (3.33 Å) bonds per nm², for the two new faces together.", "The slab is bare and stoichiometric. A learned potential (PET-OMat) chose its cut and starting positions, from which r²SCAN+rVV10 relaxed it, with its middle held. A reconstruction may have been missed.", "The values leave out spin–orbit coupling.", "The remaining notes are on the crystal's structure and ground state.", "The gap in r²SCAN+rVV10 is typically 20 to 30% too narrow, by our tests."], "structure": {"cell": {"a": 9.018, "b": 8.582, "c": 16.936, "beta": 104.74}, "sites": [["K", "8f", 0.1791, 0.0677, 0.0798], ["Hg", "4e", 0, 0.3021, 0.25], ["Hg", "4e", 0, 0.8196, 0.25], ["Sb", "8f", 0.1696, 0.4175, 0.5942], ["S", "8f", 0.0287, 0.2255, 0.8972], ["S", "8f", 0.1092, 0.256, 0.3971], ["S", "8f", 0.2359, 0.4976, 0.7339]], "relaxed_in": "r²SCAN+rVV10", "starting_structure": "a measured one from the Crystallography Open Database", "slab": {"atoms": 48, "thickness_A": 32.8, "surface_cell": {"a": 6.22, "b": 6.22, "gamma": 92.8}}}, "values": {"surface_energy_J_per_m2": 0.19, "ionisation_energy_eV": 4.48, "electron_affinity_eV": 2.55, "ionisation_energy_hse06_eV": 4.82, "electron_affinity_hse06_eV": 2.25, "gap_at_face_eV": 1.93, "tensile_surface_stress_averaged_over_directions_N_per_m": -0.1, "outer_atoms_move_out_from_slab_middle_A": {"K": -0.04}}, "ground_state": {"method": "r²SCAN+rVV10", "program": "dft", "energy_above_hull_meV_per_atom": 1, "magnetic_order": "none"}, "run_times": {"this_property": ["The learned potential PET-OMat, first guess at the structure, which DFT may not use (24 atoms): 13 s on 4 vCPUs (AMD EPYC).", "The learned potential PET-OMat, screening and relaxations of candidate slabs, 3 runs (at most 128 atoms): from 2.0 min (1 face) to 13 min (16 faces) on 16 vCPUs (AMD EPYC), summing to 18 min.", "r²SCAN+rVV10 relaxation in a fixed cell, 7 runs (cell with vacuum): from 17 s (24 atoms, 9 k-points, 6 steps) to 2.8 min (120 atoms, 3 k-points, 7 steps) on 16 vCPUs, summing to 7.8 min.", "r²SCAN+rVV10 single point, 12 runs: from 9 s (24 atoms, 16 k-points, cell with vacuum) to 2.0 min (72 atoms, 8 k-points, cell with vacuum) on 16 vCPUs, summing to 6.8 min.", "r²SCAN+rVV10 single point (24 atoms, 4 k-points, cell with vacuum): 30 s on 4 vCPUs (Intel Xeon).", "r²SCAN+rVV10 single point with band energies, 3 runs (cell with vacuum): from 59 s (48 atoms, 16 k-points, bands at 20 k-points) to 3.3 min (120 atoms, 4 k-points, bands at 11 k-points) on 16 vCPUs, summing to 5.5 min.", "r²SCAN+rVV10 single point with band energies, 2 runs (24 atoms, bands at 1 k-point): 32 s (15 k-points) and 39 s (18 k-points) on 4 vCPUs (Intel Xeon).", "HSE06 single point with band energies (24 atoms, 18 k-points, bands at 4 k-points): 35 s on 32 vCPUs (Intel Xeon).", "HSE06 single point, 3 runs (cell with vacuum): from 30 s (24 atoms, 4 k-points) to 3.9 min (72 atoms, 2 k-points) on 16 vCPUs (Intel Xeon), summing to 6.1 min.", "Together these used 12 vCPU-hours.", "These runs were for 4 cuts of its faces together."]}}